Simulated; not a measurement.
{"formula": "AgMo6S8", "space_group": "R-3", "property": "electron–phonon coupling and superconductivity", "method": {"name": "An attempt at harmonic phonons and their coupling to the electrons by linear response in r²SCAN, without spin–orbit coupling", "program": "dft", "known_error": "In our tests, several metals that have been made had an imaginary phonon in PBEsol, and of the 48 that didn't, three had one in r²SCAN."}, "values": {"electron_phonon_coupling_lambda": null, "superconducting_temperature_K": null}, "structure": {"cell": {"a": 9.368, "c": 10.828}, "sites": [["Ag", "3a", 0, 0, 0], ["Mo", "18f", 0.0136, 0.1729, 0.3929], ["S", "6c", 0, 0, 0.2223], ["S", "18f", 0.0192, 0.3821, 0.2514]], "relaxed_in": "r²SCAN", "starting_structure": "a calculated one from the Materials Project"}, "ground_state": {"method": "r²SCAN", "program": "dft", "energy_above_hull_meV_per_atom": 31, "magnetic_order": "none"}, "notes_on_the_results": {"notes": ["No value is given. In r²SCAN it has an imaginary harmonic phonon, of 1.9i meV at q = (0.5, 0.5, 0) in the reciprocal axes of the cell that is given, which is small enough to be an error of the meshes or the functional. In that phonon, S has 50% of the atoms' mean square displacement and Mo 50%. That displacement is 81% in the plane of a and b and 19% along c. Of the mean square motion between S and its nearest neighbours (Ag and Mo), 11% is along the bonds and the rest across them. No larger mesh was tried, by our limits on a calculation's memory and time."]}, "run_times": {"this_property": ["r²SCAN single point (15 atoms, 54 k-points): 10 s on 4 vCPUs (AMD EPYC).", "r²SCAN single point (15 atoms, 324 k-points): 10 s on 16 vCPUs (AMD EPYC).", "r²SCAN relaxation (15 atoms, 128 k-points, 2 steps): 8 s on 16 vCPUs (AMD EPYC).", "r²SCAN DFPT electron–phonon coupling with its ground state, Boltzmann resistivity and Eliashberg equations, completed despite an imaginary phonon (15 atoms, 6×6×6 k-mesh, 2×2×2 q-mesh, 14×14×14 fine k- and q-mesh): 11 min on 60 vCPUs (AMD EPYC).", "Together these used 11 vCPU-hours."]}}